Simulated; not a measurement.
{"formula": "Ag2MgTiSe4", "space_group": "I-4", "property": "surface energy and band edges", "of": {"face": "(1 0 0)", "termination": "2 Se, with Ag2MgTi at 1.39 Å beneath it as cut"}, "method": {"name": "r²SCAN+rVV10 on a slab", "program": "dft"}, "notes": ["The cut parts a slightly buckled plane of atoms, and a face that ends in the whole plane can have very different values.", "The cut breaks 8.7 Ag–Se (2.63 to 2.65 Å) and 2.9 Mg–Se (2.56 Å) bonds per nm², for the two new faces together.", "The slab is bare and stoichiometric. A learned potential (PET-OMat) chose its cut and starting positions, from which r²SCAN+rVV10 relaxed it.", "The remaining notes are on the crystal's structure and ground state.", "r²SCAN+rVV10 puts Cu's and Ag's filled d levels too high, so such a compound's gap is typically 0.6 to 1.1 eV too narrow, and can close."], "caution": "Some of these results are doubtful; see the notes after them.", "structure": {"cell": {"a": 5.984, "c": 11.459}, "sites": [["Ag", "2a", 0, 0, 0], ["Ag", "2c", 0, 0.5, 0.25], ["Mg", "2b", 0, 0, 0.5], ["Ti", "2d", 0, 0.5, 0.75], ["Se", "8g", 0.2267, 0.2622, 0.6303]], "relaxed_in": "r²SCAN+rVV10", "starting_structure": "a calculated one from the Alexandria database", "slab": {"atoms": 32, "thickness_A": 12.0, "surface_cell": {"a": 5.98, "b": 11.46, "gamma": 90.0}}}, "values": {"surface_energy_J_per_m2": null, "ionisation_energy_eV": null, "electron_affinity_eV": null}, "ground_state": {"method": "r²SCAN+rVV10", "program": "dft", "energy_above_hull_meV_per_atom": 90, "magnetic_order": "none"}, "notes_on_the_results": {"notes": ["More than 3.5 Å below the face, neighbouring atoms move 0.5 Å against each other as the slab relaxes, so it may no longer be a piece of this crystal. So its figures are unreliable, and none is given as a value."], "on_the_method": {"known_error": "None applies, since it gives no value."}}, "run_times": {"this_property": ["The learned potential PET-OMat, first guess at the structure, which DFT may not use (8 atoms): 9 s on 4 vCPUs (AMD EPYC).", "The learned potential PET-OMat, screening and relaxations of candidate slabs, 4 runs (at most 128 atoms): from 67 s (1 face) to 7.1 min (14 faces) on 16 vCPUs, summing to 11 min.", "r²SCAN+rVV10 single point, 13 runs: from 9 s (16 atoms, 40 k-points) to 4.1 min (32 atoms, 80 k-points, cell with vacuum) on 16 vCPUs, summing to 17 min.", "r²SCAN+rVV10 single point, 3 runs: from 12 s (8 atoms, 60 k-points) to 47 s (8 atoms, 72 k-points) on 4 vCPUs, summing to 74 s.", "r²SCAN+rVV10 relaxation in a fixed cell, 4 runs (cell with vacuum): from 46 s (48 atoms, 6 k-points, 6 steps) to 2.2 min (64 atoms, 8 k-points, 8 steps) on 16 vCPUs (AMD EPYC), summing to 5.2 min.", "r²SCAN+rVV10 single point with band energies (64 atoms, 15 k-points, bands at 22 k-points, cell with vacuum): 3.0 min on 16 vCPUs (AMD EPYC).", "r²SCAN+rVV10 single point with band energies, 2 runs (8 atoms, bands at 1 k-point): 12 s (75 k-points) and 18 s (32 k-points) on 4 vCPUs (Intel Xeon).", "HSE06 single point with band energies (8 atoms, 75 k-points, bands at 5 k-points): 20 s on 16 vCPUs (AMD EPYC).", "HSE06 single point (48 atoms, 6 k-points, cell with vacuum): 4.8 min on 16 vCPUs (AMD EPYC).", "Together these used 11 vCPU-hours.", "These runs were for 4 cuts of its faces together."]}}